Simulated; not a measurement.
{"formula": "Ba2InAlO5", "space_group": "P6_3/mmc", "property": "barrier to an ion's migration", "of": {"ion": "Ba", "charge": 2, "mechanism": "vacancy", "path": "the easiest that leads in all three directions"}, "method": {"name": "r²SCAN in a supercell, on paths from nudged elastic bands in the learned potential PET-MAD", "program": "The DFT code, with UPET 0.3.1 and ASE 3.30 for the paths", "known_error": "For doubly charged ions in crystals without moments we have compared only four barriers with measurements, which plain r²SCAN missed by 0.1 to 0.3 eV, three of them too low; the highest of those barriers is about 2.7 eV."}, "notes": ["The barrier is the least energy, above the lowest form of one isolated vacancy, at which the hops that were found join into one network in three directions. The energy to make the vacancy, its binding to other defects, and zero-point motion are left out.", "The supercell has 108 atoms and repeats every 10.1 Å, with the crystal's lattice held. The vacancy is made by removing Ba²⁺, against a uniform background charge, so no polaron goes with it.", "The potential's own figures come from structures that the learned potential PET-MAD relaxed and DFT didn't. The potential was trained on r²SCAN, and has no notion of charge.", "An element's sites are numbered in the order in which the structure lists them.", "The search follows a limited number of forms and hops, and can miss a lower path.", "Fixed settings of the search for hops, unless a run says otherwise: BFGS relaxes the defect's forms to 0.015 eV/Å or for 150 steps, whichever comes first. Each hop is first relaxed halfway along, in up to 5 of the roomiest ways past the atoms in between. Only hops that may bear on a barrier, and a few more, get a band, by one of those ways. Another way gets one only if its middle lies below that band's top, so a lower way can be missed. A band starts with 5 to 9 images between its ends, and has springs of 1 eV/Å² and the improved tangent. FIRE moves it to 0.3 eV/Å or for 25 steps, and then, with its top image climbing and looser limits for the others, to 0.04 eV/Å or for 80 steps. A band that passes a resting place is split there. A top image that hasn't settled is then moved on its own, by BFGS. A hop is given up if its ends relax to other places, if over 0.12 eV/Å is left on its top image, or if an atom jumps over 2.2 Å between images. In a larger cell BFGS relaxes each form and saddle to 0.01 eV/Å or for 110 steps, with a saddle kept from moving along its unstable mode, or along its band if none is found. It counts as lost there if its fastest atom's distance to one of its 4 nearest neighbours changes by over 0.3 Å. Any band still running 120 minutes into the search is stopped, and so is any relaxation at 180 minutes.", "Fixed settings of the denser bands in PET-MAD: up to 12 hops that still have no saddle, and may decide the easiest path or the barrier that was asked for, get such bands from two starts, and keep the lower. Those have 7 to 35 images between their ends, whatever number the run has set, and springs of 5 eV/Å². FIRE moves them whole for up to 250 steps, and only then do their top images climb, by BFGS. They are given up 220 minutes into the search, and in this potential the search's other two limits on time are 180 minutes longer than usual.", "Fixed settings of DFT's correction of a hop: it takes up to 10 quasi-Newton steps, which start from the potential's force constants and move no atom over 0.2 Å. They end once the next is predicted to change the energy by under 0.02 eV, or 0.06 after the last that is allowed, and that change is added. A saddle whose first forces reach 0.15 eV/Å (rms) is also tested by a step off it, if any step is left.", "The remaining notes are on the crystal's structure and ground state.", "A real form can lie above another if it is made at high pressure or temperature. DFT can also misrank two forms, as r²SCAN puts rutile above anatase, and hcp Co above bcc.", "The gap of an oxide of Zn, Cd, In or tetravalent Sn in r²SCAN is often half the real one."], "caution": "Some of these results are doubtful; see the notes after them.", "structure": {"cell": {"a": 5.86, "c": 19.765}, "sites": [["Ba", "2a", 0, 0, 0], ["Ba", "2c", "1/3", "2/3", 0.25], ["Ba", "4f", "1/3", "2/3", 0.6057], ["In", "4f", "1/3", "2/3", 0.0667], ["Al", "4e", 0, 0, 0.1631], ["O", "2b", 0, 0, 0.25], ["O", "6g", 0.5, 0, 0], ["O", "12k", 0.1633, 0.3266, 0.1338]], "relaxed_in": "r²SCAN", "starting_structure": "a measured one from the Crystallography Open Database"}, "values": {"barrier_in_all_three_directions_eV": 2.76, "hops_calculated_in_DFT": [{"between": "Ba3 and Ba1", "length_Å": 3.98, "saddle_above_the_lowest_form_eV": 2.76}], "energy_above_the_lowest_form_eV": {"Ba2": 0.0, "Ba3": 0.36, "Ba1": 0.55}, "neighbours_of_the_moving_ion": {"at_the_limiting_saddle": "4 O at 2.44 to 2.69 Å, 1 more O at 2.88 Å and 3 In at 3.01 to 3.36 Å", "nearest_other_atom_there": "Al at 3.09 Å", "nearest_O_there_had_they_not_moved": "1.90 to 2.41 Å", "nearest_O_when_it_is_on_its_lattice_site": "12 at 2.93 to 3.12 Å"}, "by_the_learned_potential_alone": {"barrier_in_all_three_directions_without_size_correction_eV": 2.66, "energies_along_the_limiting_hop_without_size_correction_eV": [0.14, 0.33, 0.69, 1.76, 2.66, 1.87, 0.85, 0.42, 0.26], "limiting_hop_bows_by_Å": 0.4}}, "ground_state": {"method": "r²SCAN", "program": "dft", "energy_above_hull_meV_per_atom": 18, "magnetic_order": "none"}, "notes_on_the_results": {"notes": ["In PET-MAD the perfect supercell is slightly unstable: relaxed from small random shifts, its atoms end up to 0.42 Å from their sites, and its energy falls by 5.0 meV per atom, or 0.54 eV in all. The hops are those of the distorted supercell, with one of each kind standing for the rest.", "As the potential relaxes it in this supercell, without DFT, the vacancy is lowest at Ba2. It is 0.14 eV higher at Ba3 and 0.26 eV higher at Ba1.", "The potential, which knows no charge, moves atoms of another element by over 0.7 Å, so DFT also started the charged vacancy without that move. The two starts ended differently. At its last step, settled or not, the one without the move lay 0.45 eV above the lowest form in r²SCAN.", "The path also needs 1 other kind of hop, with a lower saddle, which this calculation left to the potential.", "The barrier isn't corrected for the strain between the defect and its periodic copies, which is often worth 0.1 eV. The potential's correction, from a cell of 324 atoms (17.6 Å), wasn't applied, since the potential misses r²SCAN's energy for a form or saddle here by over 0.2 eV. With the larger cell's energies, the potential's own barrier would go from 2.66 to 2.72 eV. No elastic band was run there, and its forms and saddles were only relaxed again, so one of them may have turned into another. By a sum over point charges, the charge's interaction with its copies makes the barrier too high by about 0.5 eV divided by the static permittivity, which wasn't calculated.", "On the potential's vacancy and saddle, r²SCAN found forces of 0.13 eV/Å (rms). Relaxing them in r²SCAN moved atoms by up to 0.07 Å. That took 1 step for the vacancy and 1 step for the saddle.", "Of 8 candidate hops, the potential has a finished band for 3. The search dropped 4 of the 8 beforehand, for lying over about 5 eV halfway or for sliding to another resting place. With no correction for the cell's size, it has the limiting hop's top at 2.66 eV. The lowest hops that this calculation left to the potential are one from Ba2 to Ba3, of 4.43 Å, with its top at 1.60 eV; one from Ba3 to Ba3, of 5.71 Å along c, at 3.32 eV. Those with no finished band include one from Ba2 to Ba2, of 5.86 Å along a, whose roughly relaxed middle lies at 4.13 eV.", "The easiest path, which crosses the crystal in the ab plane, takes 1.79 eV, by a calculation that rests partly on structures which only the potential relaxed.", "In the supercell the potential has 1.60 eV for the saddle that limits its own easiest path, and on the same structures, with no atom moved, a second potential, PET-OMat, has 1.37 eV.", "The remaining notes are on the crystal's structure and ground state.", "The crystal lies 18 meV per atom above another structure of this formula, one built by analogy with a form of Ba₂InGaO₅, in space group Imma."]}, "run_times": {"this_property": ["The learned potential PET-MAD, relaxations and nudged elastic bands for a vacancy's hops, then single points of the smaller cell in PET-OMat (107 atoms, at least 3 paths, minima and saddles relaxed again with 323 atoms): 6.7 min on 16 vCPUs (Intel Xeon).", "The learned potential PET-MAD, finite-difference Hessian to precondition DFT's steps, 5 runs (107 atoms): 1.7 to 2.2 min each on 4 vCPUs (AMD EPYC), summing to 10 min.", "r²SCAN single point, 12 runs (107 atoms, 1 k-point, charged cell): 12 to 20 s each on 16 vCPUs, summing to 2.9 min.", "Together these used 3.2 vCPU-hours."]}}